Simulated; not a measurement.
{"formula": "AuIrI4", "space_group": "C2/c", "property": "Bader charges", "method": {"name": "r²SCAN+rVV10, with Bader's analysis of the density", "program": "our DFT code", "known_error": "In our tests on over 100 crystals, our DFT code's and VASP's mean charges of an element differed by 0.01 e in the median, and by about 0.3 e at most, in perchlorates, where our DFT code's match a calculation with all the electrons."}, "notes": ["A Bader charge is not an oxidation state: in a salt it's usually smaller, and in an alloy it also counts how the atoms share the space.", "Our own script averages the atoms' charges, and gives any maximum of the density on a bond between two like atoms of a non-metal or metalloid to those atoms.", "The values leave out spin–orbit coupling.", "The remaining notes are on the crystal's structure and ground state.", "In our tests on compounds of Rh, Ir, Pd, Pt or Au with oxygen or a halogen, the gap in r²SCAN+rVV10 was typically 30 to 50% narrower than HSE06's, which may itself be too wide."], "structure": {"cell": {"a": 7, "b": 19.226, "c": 6.79, "beta": 99.61}, "sites": [["Au", "4e", 0, 0.1588, 0.25], ["Ir", "4e", 0, 0.5517, 0.25], ["I", "8f", 0.2156, 0.4541, 0.462], ["I", "8f", 0.2191, 0.3474, 0.95]], "relaxed_in": "r²SCAN+rVV10", "starting_structure": "a calculated one from the Alexandria database"}, "values": {"mean_charges_e": {"Au": -0.01, "Ir": 0.16, "I": -0.04}, "mean_basin_volumes_Å3": {"Au": 33.1, "Ir": 18.5, "I": 39.8}}, "ground_state": {"method": "r²SCAN+rVV10", "program": "our DFT code", "energy_above_hull_meV_per_atom": 81, "magnetic_order": "none"}, "notes_on_the_results": {"notes": ["The basins leave out 6% of the cell, where the density is under 0.001 electrons per bohr³."]}, "run_times": {"this_property": ["Our DFT code, r²SCAN+rVV10 single point with Bader charges (12 atoms, 108 k-points): 35 s on 16 vCPUs (Intel Xeon)."]}}